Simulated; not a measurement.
{"formula": "Fe2B", "space_group": "I4/mcm", "property": "dilute substitutional solute", "of": {"solute": "In"}, "method": {"name": "r²SCAN supercell, relaxed in a fixed cell and corrected for its strain", "program": "dft", "known_error": "In pure non-magnetic metals, plain r²SCAN missed 22 measured heats of solution by 0.13 eV on average and up to 0.5, 32 changes of volume by 0.6 Å³ and up to 3.8, with transition metals' the worst, and 18 bindings with a vacancy by 0.07 eV and up to 0.2, and all three heats at saturation were 0.3 to 0.7 eV too high; no compound was checked; no magnet was checked in this functional."}, "notes": ["One atom of In took the place of one of Fe or B in a ferromagnetic supercell of 96 atoms that repeats every 10.2 Å, and the atoms were relaxed in the fixed cell. Each of two unlike sites was calculated.", "No site between the atoms was calculated. Each relaxation kept its starting symmetry, so a lower form with less would have been missed. Zero-point motion and the entropy of vibrations are left out.", "The remaining notes are on the crystal's structure and ground state.", "r²SCAN can give a metal moments that are too large, or that the real one lacks, and can choose the wrong order."], "caution": "Some of these results are doubtful; see the notes after them.", "structure": {"cell": {"a": 5.09, "c": 4.238}, "sites": [["Fe", "8h", 0.1675, 0.6675, 0], ["B", "4a", 0, 0, 0.25]], "relaxed_in": "r²SCAN", "starting_structure": "a measured one from the Crystallography Open Database"}, "values": {"replaces": "Fe", "heat_of_solution_from_its_element_eV": 2.49, "chemical_potential_of_the_replaced_atom_for_that_heat_from_its_element_eV": -0.19, "heat_of_solution_at_saturation_eV": 2.49, "change_of_volume_Å3_per_solute_atom": 8.6}, "ground_state": {"method": "r²SCAN", "program": "dft", "energy_above_hull_meV_per_atom": 0, "magnetic_order": "ferromagnetic"}, "notes_on_the_results": {"notes": ["Its heat of solution on Fe is 2.49 eV, counted from tetragonal In (space group I4/mmm). That is for the growth of the host that favours the solute most, with a chemical potential, counted from the element at 0 K, of −0.19 eV for Fe, in equilibrium with solid Fe₃B₂ from OQMD. It would be 4.82 eV on B, in the growth that favours each. None of the compounds of In that were calculated would form first in that growth, so the heat at saturation is the same. The higher that is, the less dissolves.", "Relaxing moves the nearest atoms: 4 B by 0.23 Å outwards on average; 3 Fe by 0.09 Å outwards on average. By the cell's stress and the host's bulk modulus, each atom of In would swell the crystal by 8.6 Å³, or 94% of a mean atom's volume. For the fixed cell's strain, 0.04 eV has been taken off its energy there. For so large a misfit, larger cells changed the heats by up to 0.2 eV in our tests. The In has next to no moment. It changes the crystal's net moment by −3.88 μB.", "The remaining notes are on the crystal's structure and ground state.", "Learned potentials relaxed some other structures of this formula and put them higher, and DFT didn't calculate them, so one may still be lower."]}, "run_times": {"this_property": ["Choice of a supercell: 2 s on 16 vCPUs (Intel Xeon).", "r²SCAN single point, 5 runs (spin-polarised): from 48 s (6 atoms, 3,200 k-points) to 12 min (96 atoms, 200 k-points) on 16 vCPUs, summing to 23 min.", "r²SCAN relaxation in a fixed cell, 4 runs (96 atoms, 16 k-points, spin-polarised): from 1.8 min to 2.8 min (both of those: 5 steps) on 16 vCPUs (AMD EPYC), summing to 8.8 min.", "Together these used 8.3 vCPU-hours.", "Its runs, timed or not, include those on the perfect crystal, but not any shared ones behind its elements' energies and its competing phases."]}}